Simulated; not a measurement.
{"formula": "TiCrAl6", "space_group": "P4/mmm", "property": "magnetic ground state among collinear orders", "method": {"name": "r²SCAN", "program": "dft", "known_error": "On metals of V to Ni other than oxides and halides in our tests, it told rightly whether a magnet has a net moment or is an antiferromagnet in 82 of 96, made strong magnets' net moments 14% too large on average, and gave moments to 13 of 22 that have no magnetic order. Its competing phases and elements may have used any of our builds. Put on one zero, their energies agreed within 0.13 meV per atom in nine of ten, but about one magnetic run in fifty ended in another state."}, "notes": ["The moments are spins alone, and a site's is that within a sphere whose radius is about 0.4 of its atom's shortest bond.", "A label such as Al2 counts that element's sites, in the structure's order.", "The polarisation is averaged over about 0.1 eV.", "Moments that are too large can reverse the polarisation's sign, as they do in iron.", "r²SCAN puts the magnetic metals Cr, Fe and Co too low in energy beside many of their compounds, so one that has been made can seem unstable, most of all where that element is among its competing phases.", "In our tests r²SCAN made most magnetic metals' net moments too large, a few by over half. A weak moment can be several times too large, and even a large one may not be real."], "caution": "Some of these results are doubtful; see the notes after them.", "structure": {"cell": {"a": 3.925, "c": 7.901}, "sites": [["Ti", "1a", 0, 0, 0], ["Cr", "1b", 0, 0, 0.5], ["Al", "1c", 0.5, 0.5, 0], ["Al", "1d", 0.5, 0.5, 0.5], ["Al", "4i", 0, 0.5, 0.2561]], "relaxed_in": "r²SCAN", "starting_structure": "a calculated one from the Alexandria database"}, "values": {"magnetic_order": "ferromagnetic", "kind_of_order_is_decided_in_this_method": true, "net_moment_μB_per_formula_unit": 3.3, "magnetisation_T": 0.32, "site_moments_μB": {"Ti": 0.19, "Cr": 3.02, "Al2": -0.05}, "spin_polarisation_at_fermi_level_percent": 5, "list_of_orders": [{"order": "parallel spins", "energy_meV_per_magnetic_atom": 0}, {"order": "spins opposed in none of the Cr–Cr pairs at 3.93 Å and half at 7.90 Å", "energy_meV_per_magnetic_atom": 11.7}, {"order": "spins opposed in none of the Cr–Cr pairs at 3.93 Å and all at 7.90 Å", "energy_meV_per_magnetic_atom": 30}, {"order": "spins opposed in half of the Cr–Cr pairs at 3.93 Å and all at 7.90 Å", "energy_meV_per_magnetic_atom": 225}, {"order": "spins opposed in all of the Cr–Cr pairs at 3.93 Å and all at 7.90 Å", "energy_meV_per_magnetic_atom": 245}]}, "ground_state": {"method": "r²SCAN", "program": "dft", "energy_above_hull_meV_per_atom": 39}, "notes_on_the_results": {"notes": ["By their coarse meshes of k-points, the list's energies can be several meV off.", "Another structure of this formula, one built by analogy with a form of TiMoAl₆, in space group P4/mmm too but with its atoms arranged differently, lies 29 meV per atom below the crystal.", "This is the lowest state found from seven collinear starts. The list's distances and energies, per Cr, are from rougher runs with fewer k-points, on the structure relaxed from parallel spins. With the two compared states relaxed and with the full k-points, the best other state of short period (spins opposed in none of the pairs at 3.93 Å and all at 7.90 Å) lies 29 meV per Cr higher. An order that turns over less often, as with two layers up and two down, or unevenly, as with one spin in four, lies closer to parallel spins, at +15.4 meV per Cr with the full k-points, but isn't counted as the best other state. The list leaves out further states, from +250 up."]}}